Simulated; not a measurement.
{"material": "Bi(0001) on MoB(112) (α-MoB structure)", "family": "metal films on borides", "design": {"metal": "Bi(0001)", "substrate": "MoB(112)"}, "interface": "Bi(0001) on MoB(112) (α-MoB structure)", "metal_structure": "α-arsenic", "model": "A clean film on a clean face, at 0 K. It is strained to a common cell with at least six of its atoms to a layer, and never to a smaller one or a multiple of that, even where the two lattices match, so it usually meets the face at many different sites. The work of adhesion is the work to part them, or twice the metal's surface energy if that is less. The contact angle follows from it by the Young–Dupré equation.", "method": "r²SCAN+rVV10 with PAW at 450 eV, in the DFT code. The learned potential PET-MAD searched for the face's reconstruction and the film's placing, and DFT relaxed the lowest that it found, with the ceramic's lower half held and the film's outer layers rigid. There is no dipole correction. Each material's crystal and surface energy, and an insulator's band edges, were calculated once beforehand, and aren't among this design's timed runs.", "check_against_measurements": {"summary": "The work of adhesion was compared with published wetting, mostly read at second hand (Samsonov 1973, Passerone 2006 and 2007, and others). Nearly all is of liquid drops, whose works were divided by 0.78, the median ratio of the liquids' measured tensions to the calculated surface energies. On 18 pairs, changes were 1.21 J/m² off, against 1.36 for predicting none. All 18 were calculated to wet fully, though 13 were measured at over 90°, perhaps on oxidised faces. Each value is then twice the metal's surface energy, whatever the substrate. With one disputed pair, Cu on TiB₂, the method is no better than predicting no change. The height is unchecked. Those pairs are all on TiB₂, ZrB₂ and HfB₂, so the other borides are unchecked, as are films of Sb, Bi and compounds.", "properties": {"work of adhesion": {"bar": "missed, with an error in a change of 1.21 J/m² where at most 0.45 was allowed, and 55% of signs right where 80% were needed", "least_change_taken_as_resolved": "1.3 J/m²"}}}, "known_limit": "The work to part is the strained film's, while the metal's surface energy is the unstrained one. The contact angle, the cap on the work of adhesion and any interface energy therefore mix the two, and may be biased where the strain changes the film's area by over 5%, as it does in this cell. The size of that bias wasn't calculated.", "warnings": ["To fit the cell, the film is strained by over 7% in one direction, far more than a thick film would hold. The work to part is that strained film's, while the metal's surface energy, which sets the contact angle and caps the work of adhesion, is the unstrained one.", "There is no spin–orbit coupling, which weakens the bonds of metallic bismuth, and lowers the conduction edge of a compound of lead or bismuth."], "caution": "Some of these results are doubtful; see the notes after them.", "work_of_adhesion_J_per_m2": 0.62, "work_to_part_J_per_m2": 1.06, "work_to_part_before_sides_relax_J_per_m2": 1.51, "work_to_part_by_PET_MAD_J_per_m2": 0.76, "given_back_as_sides_relax_J_per_m2": {"film": 0.35, "ceramic": 0.11}, "contact_angle_degrees": 0, "metal_surface_energy_J_per_m2": 0.31, "ceramic_surface_energy_mean_of_both_faces_J_per_m2": 3.06, "first_layer_above_highest_ceramic_atom_angstrom": 2.18, "first_layer_to_nearest_ceramic_atom": {"Bi–B": {"least_angstrom": 2.49, "mean_angstrom": 2.87, "film_atoms": 7, "film_atoms_near_the_least": 3, "near_means_within_angstrom": 0.35}, "Bi–Mo": {"least_angstrom": 2.84, "mean_angstrom": 2.9, "film_atoms": 7, "film_atoms_near_the_least": 7, "near_means_within_angstrom": 0.35}}, "in_the_top_angstrom_of_a_cell_of_the_bare_face": "4 B and 4 Mo", "area_angstrom2": 115.5, "film_principal_strains": [0.0072, -0.0746], "angle_as_laid_between_film_shortest_in_plane_bond_and_face_shortest_repeat_degrees": 0.0, "k_mesh": [6, 1, 1], "crystals": ["MoB is indexed in I41/amd, with a = 3.111 Å, c = 16.931 Å, as DFT relaxed it. It started from the Crystallography Open Database's entry 9008953, which PET-MAD relaxed first.", "Bi is indexed in R-3m, with a = 4.521 Å, c = 12.034 Å, as DFT relaxed it. It started from the Crystallography Open Database's entry 9009658, which PET-MAD relaxed first."], "structure_relaxed_by_PET_MAD": {"cell_angstrom": [[4.4, 0.0, 0.0], [0.0, 26.24, 0.0], [0.0, 0.0, 30.753]], "elements": ["B", "B", "B", "B", "B", "B", "Mo", "Mo", "Mo", "Mo", "Mo", "Mo", "Mo", "Mo", "Mo", "Mo", "Mo", "Mo", "B", "B", "B", "B", "B", "B", "B", "B", "B", "B", "B", "B", "Mo", "Mo", "Mo", "Mo", "Mo", "Mo", "Mo", "Mo", "Mo", "Mo", "Mo", "Mo", "B", "B", "B", "B", "B", "B", "B", "B", "B", "B", "B", "B", "Mo", "Mo", "Mo", "Mo", "Mo", "Mo", "Mo", "Mo", "Mo", "Mo", "Mo", "Mo", "B", "B", "B", "B", "B", "B", "B", "B", "B", "B", "B", "B", "Mo", "Mo", "Mo", "Mo", "Mo", "Mo", "Mo", "Mo", "Mo", "Mo", "Mo", "Mo", "B", "B", "B", "B", "B", "B", "Bi", "Bi", "Bi", "Bi", "Bi", "Bi", "Bi", "Bi", "Bi", "Bi", "Bi", "Bi", "Bi", "Bi", "Bi", "Bi", "Bi", "Bi", "Bi", "Bi", "Bi", "Bi", "Bi", "Bi", "Bi", "Bi", "Bi", "Bi", "Bi", "Bi", "Bi", "Bi", "Bi", "Bi", "Bi", "Bi", "Bi", "Bi", "Bi", "Bi", "Bi", "Bi"], "positions_angstrom": [[3.287, 6.449, 5.5], [3.287, 15.196, 5.5], [3.287, 23.943, 5.5], [0.013, 2.076, 5.5], [0.013, 10.822, 5.5], [0.013, 19.569, 5.5], [2.21, 2.667, 5.799], [2.21, 11.414, 5.799], [2.21, 20.16, 5.799], [1.09, 7.04, 5.798], [1.09, 15.786, 5.798], [1.09, 24.533, 5.798], [3.294, 0.04, 6.126], [3.294, 8.787, 6.126], [3.294, 17.534, 6.126], [0.007, 4.414, 6.125], [0.007, 13.161, 6.125], [0.007, 21.907, 6.125], [2.228, 5.077, 5.868], [2.228, 13.824, 5.868], [2.228, 22.57, 5.868], [1.072, 0.704, 5.869], [1.072, 9.451, 5.869], [1.072, 18.198, 5.869], [1.094, 5.819, 7.602], [1.094, 14.566, 7.602], [1.094, 23.313, 7.602], [2.205, 1.445, 7.602], [2.205, 10.192, 7.602], [2.205, 18.939, 7.602], [0.027, 2.12, 7.812], [0.027, 10.866, 7.812], [0.027, 19.613, 7.812], [3.273, 6.493, 7.812], [3.273, 15.239, 7.812], [3.273, 23.986, 7.812], [1.1, 8.232, 8.207], [1.1, 16.979, 8.207], [1.1, 25.726, 8.207], [2.2, 3.859, 8.207], [2.2, 12.606, 8.207], [2.2, 21.352, 8.207], [0.0, 4.54, 8.384], [0.0, 13.287, 8.384], [0.0, 22.033, 8.384], [3.3, 0.167, 8.384], [3.3, 8.913, 8.384], [3.3, 17.66, 8.384], [3.292, 5.257, 9.75], [3.292, 13.999, 9.745], [3.296, 22.752, 9.742], [0.005, 0.883, 9.75], [0.005, 9.625, 9.755], [0.006, 18.377, 9.76], [2.209, 1.583, 9.962], [2.207, 10.319, 9.936], [2.21, 19.069, 9.949], [1.09, 5.957, 9.962], [1.089, 14.696, 9.925], [1.09, 23.454, 9.956], [3.286, 7.673, 10.324], [3.286, 16.415, 10.322], [3.285, 25.17, 10.326], [0.011, 3.302, 10.322], [0.005, 12.028, 10.31], [0.018, 20.792, 10.315], [2.199, 3.991, 10.552], [2.195, 12.719, 10.535], [2.2, 21.494, 10.53], [1.098, 8.362, 10.554], [1.101, 17.111, 10.541], [1.097, 25.855, 10.553], [1.084, 4.711, 12.061], [1.061, 13.424, 11.9], [1.092, 22.214, 12.028], [2.213, 0.337, 12.067], [2.216, 9.088, 12.055], [2.194, 17.813, 12.029], [-0.001, 1.05, 12.024], [-0.005, 9.8, 12.033], [-0.011, 18.519, 12.034], [3.3, 5.431, 12.028], [3.29, 14.153, 11.994], [3.302, 22.923, 12.003], [1.085, 7.142, 12.405], [1.086, 15.835, 12.396], [1.084, 24.632, 12.412], [2.213, 2.766, 12.407], [2.208, 11.514, 12.411], [2.227, 20.261, 12.371], [0.017, 3.41, 12.572], [-0.001, 12.134, 12.584], [0.009, 20.908, 12.568], [3.275, 7.79, 12.58], [3.249, 16.492, 12.595], [3.275, 25.278, 12.59], [6.06, 39.91, 14.494], [5.097, 36.126, 14.885], [7.492, 31.895, 14.856], [4.716, 27.651, 14.833], [7.497, 23.438, 14.829], [5.158, 19.919, 14.836], [4.343, 43.161, 14.891], [3.805, 39.966, 16.828], [7.378, 37.076, 16.942], [5.314, 33.406, 16.333], [6.908, 29.196, 16.29], [5.294, 24.964, 16.293], [7.507, 20.819, 16.995], [6.559, 44.102, 17.131], [6.932, 41.251, 19.628], [5.046, 37.502, 19.628], [7.561, 33.754, 19.628], [5.675, 30.005, 19.628], [8.189, 26.256, 19.628], [6.304, 22.508, 19.628], [4.418, 18.759, 19.628], [7.142, 38.752, 21.241], [5.256, 35.003, 21.241], [7.77, 31.255, 21.241], [5.885, 27.506, 21.241], [8.399, 23.757, 21.241], [6.513, 20.009, 21.241], [4.627, 42.5, 21.241], [4.837, 40.001, 23.64], [7.351, 36.253, 23.64], [5.466, 32.504, 23.64], [7.98, 28.756, 23.64], [6.094, 25.007, 23.64], [8.608, 21.258, 23.64], [6.723, 43.75, 23.64], [6.932, 41.251, 25.252], [5.046, 37.502, 25.252], [7.561, 33.754, 25.252], [5.675, 30.005, 25.252], [8.189, 26.256, 25.252], [6.304, 22.508, 25.252], [4.418, 18.759, 25.252]]}, "structure_relaxed_by_DFT": {"cell_angstrom": [[4.4, 0.0, 0.0], [0.0, 26.24, 0.0], [0.0, 0.0, 30.753]], "elements": ["B", "B", "B", "B", "B", "B", "Mo", "Mo", "Mo", "Mo", "Mo", "Mo", "Mo", "Mo", "Mo", "Mo", "Mo", "Mo", "B", "B", "B", "B", "B", "B", "B", "B", "B", "B", "B", "B", "Mo", "Mo", "Mo", "Mo", "Mo", "Mo", "Mo", "Mo", "Mo", "Mo", "Mo", "Mo", "B", "B", "B", "B", "B", "B", "B", "B", "B", "B", "B", "B", "Mo", "Mo", "Mo", "Mo", "Mo", "Mo", "Mo", "Mo", "Mo", "Mo", "Mo", "Mo", "B", "B", "B", "B", "B", "B", "B", "B", "B", "B", "B", "B", "Mo", "Mo", "Mo", "Mo", "Mo", "Mo", "Mo", "Mo", "Mo", "Mo", "Mo", "Mo", "B", "B", "B", "B", "B", "B", "Bi", "Bi", "Bi", "Bi", "Bi", "Bi", "Bi", "Bi", "Bi", "Bi", "Bi", "Bi", "Bi", "Bi", "Bi", "Bi", "Bi", "Bi", "Bi", "Bi", "Bi", "Bi", "Bi", "Bi", "Bi", "Bi", "Bi", "Bi", "Bi", "Bi", "Bi", "Bi", "Bi", "Bi", "Bi", "Bi", "Bi", "Bi", "Bi", "Bi", "Bi", "Bi"], "positions_angstrom": [[3.287, 6.449, 5.5], [3.287, 15.196, 5.5], [3.287, 23.943, 5.5], [0.013, 2.076, 5.5], [0.013, 10.822, 5.5], [0.013, 19.569, 5.5], [2.21, 2.667, 5.799], [2.21, 11.414, 5.799], [2.21, 20.16, 5.799], [1.09, 7.04, 5.798], [1.09, 15.786, 5.798], [1.09, 24.533, 5.798], [3.294, 0.04, 6.126], [3.294, 8.787, 6.126], [3.294, 17.534, 6.126], [0.007, 4.414, 6.125], [0.007, 13.161, 6.125], [0.007, 21.907, 6.125], [2.228, 5.077, 5.868], [2.228, 13.824, 5.868], [2.228, 22.57, 5.868], [1.072, 0.704, 5.869], [1.072, 9.451, 5.869], [1.072, 18.198, 5.869], [1.094, 5.819, 7.602], [1.094, 14.566, 7.602], [1.094, 23.313, 7.602], [2.205, 1.445, 7.602], [2.205, 10.192, 7.602], [2.205, 18.939, 7.602], [0.027, 2.12, 7.812], [0.027, 10.866, 7.812], [0.027, 19.613, 7.812], [3.273, 6.493, 7.812], [3.273, 15.239, 7.812], [3.273, 23.986, 7.812], [1.1, 8.232, 8.207], [1.1, 16.979, 8.207], [1.1, 25.726, 8.207], [2.2, 3.859, 8.207], [2.2, 12.606, 8.207], [2.2, 21.352, 8.207], [0.0, 4.54, 8.384], [0.0, 13.287, 8.384], [0.0, 22.033, 8.384], [3.3, 0.167, 8.384], [3.3, 8.913, 8.384], [3.3, 17.66, 8.384], [3.292, 5.265, 9.741], [3.294, 14.004, 9.733], [3.299, 22.752, 9.731], [0.014, 0.887, 9.741], [0.007, 9.633, 9.745], [0.01, 18.368, 9.739], [2.217, 1.571, 9.939], [2.204, 10.311, 9.91], [2.209, 19.051, 9.927], [1.089, 5.946, 9.938], [1.091, 14.692, 9.897], [1.094, 23.436, 9.928], [3.287, 7.687, 10.315], [3.292, 16.414, 10.322], [3.294, 25.174, 10.316], [0.018, 3.313, 10.311], [0.003, 12.037, 10.299], [0.023, 20.792, 10.316], [2.197, 3.997, 10.534], [2.188, 12.72, 10.504], [2.202, 21.486, 10.526], [1.104, 8.375, 10.536], [1.112, 17.098, 10.532], [1.114, 25.855, 10.538], [1.098, 4.695, 12.102], [1.072, 13.426, 11.882], [1.12, 22.187, 12.027], [2.214, 0.316, 12.095], [2.206, 9.073, 12.074], [2.204, 17.795, 12.074], [0.0, 1.024, 12.012], [-0.015, 9.797, 12.029], [0.0, 18.493, 11.997], [3.309, 5.405, 12.02], [3.303, 14.134, 11.96], [3.32, 22.897, 11.996], [1.079, 7.136, 12.356], [1.094, 15.84, 12.405], [1.095, 24.614, 12.368], [2.224, 2.751, 12.36], [2.227, 11.526, 12.371], [2.247, 20.228, 12.338], [0.017, 3.387, 12.583], [0.014, 12.124, 12.577], [0.014, 20.902, 12.582], [3.282, 7.77, 12.584], [3.261, 16.473, 12.599], [3.299, 25.259, 12.598], [6.077, 39.882, 14.48], [5.151, 36.129, 14.835], [7.401, 31.897, 14.834], [4.864, 27.613, 14.799], [7.452, 23.341, 14.82], [5.111, 19.905, 14.751], [4.398, 43.113, 14.933], [3.798, 39.94, 16.738], [7.392, 36.965, 16.872], [5.224, 33.423, 16.33], [7.048, 29.155, 16.273], [5.265, 24.905, 16.266], [7.407, 20.773, 16.908], [6.621, 43.92, 17.082], [6.928, 41.276, 19.472], [5.042, 37.528, 19.472], [7.556, 33.779, 19.472], [5.671, 30.031, 19.472], [8.185, 26.282, 19.472], [6.299, 22.533, 19.472], [4.413, 18.785, 19.472], [7.137, 38.777, 21.085], [5.252, 35.029, 21.085], [7.766, 31.28, 21.085], [5.88, 27.532, 21.085], [8.395, 23.783, 21.085], [6.509, 20.034, 21.085], [4.623, 42.526, 21.085], [4.832, 40.027, 23.483], [7.347, 36.278, 23.483], [5.461, 32.53, 23.483], [7.976, 28.781, 23.483], [6.09, 25.032, 23.483], [8.604, 21.284, 23.483], [6.718, 43.775, 23.483], [6.928, 41.276, 25.096], [5.042, 37.528, 25.096], [7.556, 33.779, 25.096], [5.671, 30.031, 25.096], [8.185, 26.282, 25.096], [6.299, 22.533, 25.096], [4.413, 18.785, 25.096]]}, "work_of_adhesion_is_capped": "The calculated work to part is larger than the metal's own work of cohesion, so the work of adhesion is the latter. The work to part is the interface's, and a margin of under about 0.1 J/m² doesn't settle which would break first.", "notes_on_the_results": {"warnings": ["The first layer's atoms have moved sideways against one another by 0.7 Å in rms, so that layer has turned or rearranged under the rest of the film, and the results are for that structure. In PET-MAD this placing takes 0.76 J/m² to part, against a median of 0.74 for all 16."]}, "run_times": ["search of a film's placings with PET-MAD (138 atoms): 92 s on 16 vCPUs (AMD EPYC).", "r²SCAN+rVV10 relaxation of a slab, 5 runs (42 to 138 atoms): 46 to 501 s each on 16 vCPUs (AMD EPYC)."]}